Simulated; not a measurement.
{"formula": "LaMg2PtGe", "space_group": "I4mm", "property": "plasma frequency and Fermi velocity", "method": {"name": "r²SCAN", "program": "The DFT code and BoltzTraP2 26.3.1", "known_error": "In our tests on 28 metals, its plasma frequencies missed the measured ones by 13% in the median and were mostly too high, most of all in the magnets Fe and FeSn, at 1.7 and 2.6 times the measured."}, "notes": ["BoltzTraP2 interpolated the bands from 180 irreducible k-points. The sums over the Fermi surface are at 300 K, without spin–orbit coupling. The plasma frequency is Drude's, unscreened. All electrons are taken to have one mean free path λ, which isn't calculated. Correlations that make electrons heavier are left out."], "structure": {"cell": {"a": 4.291, "c": 11.852}, "sites": [["La", "2a", 0, 0, 0], ["Mg", "4b", 0, 0.5, 0.2447], ["Pt", "2a", 0, 0, 0.381], ["Ge", "2a", 0, 0, 0.5949]], "relaxed_in": "r²SCAN", "starting_structure": "a calculated one from the Open Quantum Materials Database"}, "values": {"plasma_frequency_eV": 4.43, "rms_fermi_velocity_1e5_m_per_s": 6.87, "resistivity_times_mean_free_path_1e-16_ohm_m2": 17.5, "lowest_plasma_frequency_eV": 4.2, "highest_plasma_frequency_eV": 4.85, "resistivity_times_mean_free_path_along_best_axis_1e-16_ohm_m2": 16.6, "resistivity_times_mean_free_path_along_worst_axis_1e-16_ohm_m2": 18.0}, "ground_state": {"method": "r²SCAN", "program": "dft", "energy_above_hull_meV_per_atom": 0, "magnetic_order": "none"}, "notes_on_the_results": {"notes": ["The plasma frequency is 4.20 eV in the ab plane and 4.85 along c, with a root mean square of 4.43. On their own k-mesh, these sums have 0.35 states per eV and atom at the Fermi level.", "The resistivity times λ is 18.0 × 10⁻¹⁶ Ω m² in the ab plane and 16.6 along c, with a harmonic mean of 17.5."]}, "run_times": {"this_property": ["r²SCAN single point with band energies, 3 runs (5 atoms, 400 k-points): from 11 s (bands at 87 k-points) to 29 s (bands at 320 k-points) on 4 vCPUs (AMD EPYC), summing to 55 s.", "BoltzTraP2, band interpolation and Boltzmann transport, 2 runs (5 atoms, 4 bands): 10 s (87 irreducible k-points) and 10 s (180 irreducible k-points) on 4 vCPUs (AMD EPYC).", "Together these used 5.0 vCPU-minutes."]}}